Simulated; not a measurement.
{"formula": "AlPS4", "space_group": "I-4", "property": "piezoelectric response", "method": {"name": "r²SCAN, from the Berry phases and stresses of strained cells, the Born charges and the vibrations at Γ, at 0 K", "program": "dft", "known_error": "In our tests of r²SCAN on three crystals like wurtzite, d₃₃ was 2 to 20% from the measured one, and a soft crystal's coefficients, or those whose electrons' and atoms' parts largely cancel, can be much further off."}, "notes": ["The coefficients are the independent ones of one domain, in Voigt's notation, with x along a and y in the plane of a and b. e is for a held strain, and d for a free crystal. Both change sign in the inverted crystal.", "The remaining notes are on the crystal's structure and ground state.", "The gap in r²SCAN is typically 20 to 30% too narrow, by our tests."], "caution": "Some of these results are doubtful; see the notes after them.", "values": {"largest_longitudinal_e_C_per_m2": 0.1, "largest_longitudinal_d_pC_per_N": 2.5, "largest_shear_d_pC_per_N": 12.3, "size_of_hydrostatic_d_pC_per_N": 0.0, "largest_longitudinal_g_mV_m_per_N": 39.7, "largest_thickness_coupling_k2_percent": 0.2, "largest_shear_thickness_coupling_k2_percent": 1.1, "largest_clamped_film_e31f_C_per_m2": 0.24, "largest_harvesting_figure_GPa": 0.85, "e_C_per_m2": {"e14": -0.01, "e15": 0.0, "e31": -0.17, "e36": -0.18}, "d_pC_per_N": {"d14": -0.3, "d15": 0.0, "d31": -3.0, "d36": -10.7}, "elastic_constants_GPa": {"C11": 49.6, "C12": 1.6, "C13": 25.5, "C33": 46.2, "C44": 29.5, "C66": 15.4, "C16": 1.8}}, "structure": {"cell": {"a": 5.605, "c": 8.714}, "sites": [["Al", "2a", 0, 0, 0], ["P", "2c", 0, 0.5, 0.25], ["S", "8g", 0.221, 0.2802, 0.374]], "relaxed_in": "r²SCAN", "starting_structure": "a calculated one from the Open Quantum Materials Database"}, "ground_state": {"method": "r²SCAN", "program": "dft", "energy_above_hull_meV_per_atom": 15, "magnetic_order": "none"}, "notes_on_the_results": {"notes": ["The longitudinal e is largest in size along (x, y, z) = (0.74, 0.34, 0.58), at −0.10 C/m². Of that, +0.36 comes from the electrons with the atoms held, and −0.46 from the atoms' shifts.", "A plate's most nearly longitudinal thickness vibration has a coupling k² of up to 0.2%, with the plate's normal along (x, y, z) = (0.71, 0.35, 0.61). Along it, the static permittivity with the cell held is 7.0, and the stiffness against stretching is 64 GPa. A shear thickness vibration's k² is up to 1.1%, with the normal along (x, y, z) = (−0.27, 0.63, 0.73). Its motion is along (x, y, z) = (0.38, −0.61, 0.70), with an e of 0.09 C/m² in size and a stiffness at zero field of 10.4 GPa. The static permittivity along that normal is 7.2.", "In a film that its substrate holds in the plane, the transverse coefficient e₃₁,f, which is the charge on its faces for a stretch in the plane, is up to 0.24 C/m² in size, with the film's normal along c. With that normal, e₃₁,f is −0.24 C/m² for a stretch along (x, y, z) = (0.92, 0.40, 0.00), against +0.24 for one across that. Of the −0.24, +0.38 comes from the electrons with the atoms held, and −0.62 from the atoms' shifts, to which the vibration at 388 cm⁻¹ (62% S and 38% Al, by kinetic energy) gives −0.32. The harvesting figure e₃₁,f²/ε is up to 0.85 GPa, with the normal along c, where the film's relative permittivity is 7.8.", "In size, the largest longitudinal d is 2.5 pC/N, along (x, y, z) = (0.70, 0.42, 0.58). The largest voltage coefficient g of a plate with electrodes on its faces, which is d over the free crystal's permittivity, both along its normal, is 39.7 mV m/N, along (x, y, z) = (0.72, 0.43, 0.55). The largest shear coefficient of any cut is 12.3 pC/N in size, with the field along c, and the shear in the plane normal to the field. The crystal isn't polar, so an equal pressure on all sides gives no polarisation.", "The electrons' and the atoms' parts largely cancel, so e and the figures that follow from it are rough.", "The remaining notes are on the crystal's structure and ground state.", "The crystal lies 15 meV per atom above another structure of this formula, one from the Materials Project in space group P-42c."]}, "run_times": {"this_property": ["r²SCAN DFPT Γ-point phonons, permittivity and Born charges with their ground state (6 atoms, 4×4×4 k-mesh, further k-points of its own for the field's response): 31 s on 4 vCPUs (Intel Xeon).", "r²SCAN single point with Berry-phase polarisation, 5 runs (6 atoms, 5×5×5 k-mesh): 6 to 17 s each on 4 vCPUs (Intel Xeon), summing to 53 s.", "Together these used 5.6 vCPU-minutes."]}}